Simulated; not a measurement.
{"formula": "K3LaEr2Se6", "space_group": "C2/m", "property": "electric field gradients and quadrupole couplings", "method": {"name": "r²SCAN+rVV10", "program": "our DFT code", "known_error": "In our tests on 74 crystals, 83 quadrupole couplings of various elements lay typically 10% from the measured ones, and within 25% four times in five, though small ones can be far off."}, "notes": ["The gradients are for atoms at rest. Vzz is the tensor's principal value of largest size. A coupling is the size of eQVzz/h, for the isotope's tabulated quadrupole moment Q (Stone, IAEA, INDC(NDS)-0833, 2021). A site's number counts its element's sites in the structure's order.", "Any hyperfine field from the 4f moments of Er is left out.", "The remaining notes are on the crystal's structure and ground state.", "Er is calculated as trivalent, with its 4f electrons held in the core, so their moment and levels are left out. Its PAW file is pslibrary's, regenerated with an added f projector that was set by agreement with VASP.", "The gap in r²SCAN+rVV10 is usually too narrow, but the 4f levels that are left out, above all Pr's and Tb's, can really lie inside a wide gap, and make the real one narrower still."], "values": {"sites": {"K1": {"Vzz_1e21_V_per_m2": -1.59, "asymmetry": 0.02, "isotope": "39K", "quadrupole_coupling_size_MHz": 2.32, "highest_NQR_line_MHz": 1.16}, "K2": {"Vzz_1e21_V_per_m2": -1.41, "asymmetry": 0.16, "isotope": "39K", "quadrupole_coupling_size_MHz": 2.05, "highest_NQR_line_MHz": 1.03}, "La": {"Vzz_1e21_V_per_m2": 4.9, "asymmetry": 0.0, "Vzz_axis": "at 58° to its shortest bond (to Se)", "isotope": "139La", "quadrupole_coupling_size_MHz": 24.4, "highest_NQR_line_MHz": 5.23}, "Er": {"Vzz_1e21_V_per_m2": null}, "Se1": {"Vzz_1e21_V_per_m2": -2.65, "asymmetry": 0.22}, "Se2": {"Vzz_1e21_V_per_m2": -2.58, "asymmetry": 0.24}}}, "structure": {"cell": {"a": 7.318, "b": 12.681, "c": 7.937, "beta": 107.96}, "sites": [["K", "2a", 0, 0, 0], ["K", "4g", 0, 0.3363, 0], ["La", "2d", 0, 0.5, 0.5], ["Er", "4h", 0, 0.167, 0.5], ["Se", "4i", 0.2216, 0, 0.7082], ["Se", "8j", 0.2437, 0.3261, 0.709]], "relaxed_in": "r²SCAN+rVV10", "starting_structure": "a calculated one from the Alexandria database"}, "ground_state": {"method": "r²SCAN+rVV10", "program": "our DFT code", "energy_above_hull_meV_per_atom": 9, "magnetic_order_without_4f_moments": "none"}, "notes_on_the_results": {"notes": ["In 10²¹ V/m², Vzz comes out as +1.87 (asymmetry 0.04) at Er. That isn't given as a value, since the 4f electrons are frozen as a round shell, which leaves out their own gradient."]}, "run_times": {"this_property": ["Our DFT code, r²SCAN+rVV10 single point with electric field gradients (12 atoms, 108 k-points): 13 s on 16 vCPUs (Intel Xeon)."]}}